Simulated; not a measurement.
{"formula": "CaHgSn", "space_group": "P6_3mc", "property": "Seebeck coefficient against doping and temperature", "of": {"carriers": "holes"}, "method": {"name": "Boltzmann equation at a constant relaxation time, on r²SCAN's bands with spin–orbit coupling", "program": "The DFT code and BoltzTraP2 26.3.1", "known_error": "In our tests on six undoped semimetals at 300 K, it had the wrong sign in four, and missed the measured coefficients by 9 to 177 μV/K. In later tests with the DFT code on ScAs and WSi₂, whose bands overlap by over 1 eV, it had the right signs, and missed their small coefficients by up to 7 μV/K. Our only test on a doped crystal whose bands overlap by over 0.1 eV in r²SCAN was Cu₃SbSe₄, which is really a semiconductor, and there it missed measured coefficients by up to 340 μV/K."}, "notes": ["BoltzTraP2 interpolated the bands from 597 k-points that symmetry leaves distinct, and misses further points near the edges by about 2 meV.", "Each mass is that of one parabolic band with as many holes and the same conductivity or Seebeck coefficient. Those are of the holes alone, and count the undoped crystal's own among them.", "The values without an axis are for grains of all orientations side by side.", "While one sign of carrier conducts, the coefficient depends on how the relaxation time changes with energy, and not on its length. The second set of values has scattering in proportion to the density of states, which in doped crystals missed measurements by more, nearly always falling short, and sometimes had the wrong sign. Among undoped semimetals it had the measured sign in CoSi, NbP, NbAs, TaAs and ScAs, but on r²SCAN's bands not in Fe₂VAl.", "Doping only moves the Fermi level in the static crystal's bands, which is crude at 10²¹ per cm³. Phonon drag and polarons are left out, and whether the crystal can be so doped or so heated isn't calculated."], "caution": "Some of these results are doubtful; see the notes after them.", "values": {"net_doping_per_cm3": [1e+18, 1e+19, 1e+20, 1e+21], "seebeck_coefficient_microvolt_per_K": {"300 K": [-43, -42, -28, 16], "600 K": [-57, -56, -41, 30], "900 K": [-63, -62, -49, 40]}, "seebeck_coefficient_with_scattering_by_density_of_states_microvolt_per_K": {"300 K": [33, 34, 42, 1], "600 K": [41, 41, 45, 3], "900 K": [37, 37, 39, 7]}, "seebeck_coefficient_by_axis_microvolt_per_K": {"a": {"300 K": [-48, -47, -35, 14], "600 K": [-65, -64, -50, 26], "900 K": [-74, -73, -61, 35]}, "c": {"300 K": [-17, -16, 0, 18], "600 K": [-22, -20, -2, 36], "900 K": [-22, -20, -4, 53]}}, "conductivity_over_relaxation_time_1e18_per_ohm_m_s": {"300 K": [40, 39, 35, 65], "600 K": [45, 45, 42, 65], "900 K": [53, 52, 50, 65]}, "conductivity_over_relaxation_time_by_axis_1e18_per_ohm_m_s": {"a": {"300 K": [49, 48, 43, 67], "600 K": [55, 55, 50, 67], "900 K": [63, 63, 59, 68]}, "c": {"300 K": [21, 21, 20, 61], "600 K": [25, 25, 25, 61], "900 K": [31, 31, 31, 61]}}, "undoped_seebeck_coefficient_microvolt_per_K": {"300 K": -43, "600 K": -57, "900 K": -64}, "undoped_seebeck_coefficient_with_scattering_by_density_of_states_microvolt_per_K": {"300 K": 33, "600 K": 41, "900 K": 37}, "undoped_seebeck_coefficient_by_axis_microvolt_per_K": {"a": {"300 K": -48, "600 K": -65, "900 K": -74}, "c": {"300 K": -17, "600 K": -22, "900 K": -22}}, "undoped_conductivity_over_relaxation_time_1e18_per_ohm_m_s": {"300 K": 40, "600 K": 45, "900 K": 53}, "undoped_conductivity_over_relaxation_time_by_axis_1e18_per_ohm_m_s": {"a": {"300 K": 49, "600 K": 56, "900 K": 63}, "c": {"300 K": 21, "600 K": 25, "900 K": 31}}, "undoped_carriers_of_each_sign_per_cm3": {"300 K": 1.6e+20, "600 K": 2e+20, "900 K": 2.6e+20}, "fermi_level_below_the_valence_band_top_eV": {"300 K": [0.2, 0.2, 0.22, 0.6], "600 K": [0.22, 0.22, 0.25, 0.59], "900 K": [0.25, 0.25, 0.27, 0.58]}, "conductivity_mass_in_electron_masses": {"300 K": [0.2, 0.2, 0.22, 0.44], "600 K": [0.23, 0.23, 0.24, 0.43], "900 K": [0.27, 0.27, 0.28, 0.44]}, "seebeck_mass_in_electron_masses": {"300 K": [0.29, 0.29, 0.33, 0.52], "600 K": [0.36, 0.36, 0.37, 0.5], "900 K": [0.38, 0.38, 0.39, 0.5]}, "highest_power_factor_over_relaxation_time_1e10_W_per_m_K2_s": {"300 K": 1.6, "600 K": 5.7, "900 K": 11}, "doping_at_that_power_factor_per_cm3": {"300 K": 1e+21, "600 K": 1e+21, "900 K": 1e+21}, "seebeck_coefficient_at_that_power_factor_microvolt_per_K": {"300 K": 16, "600 K": 30, "900 K": 40}, "overlap_of_these_bands_eV": 0.28}, "structure": {"cell": {"a": 4.834, "c": 7.809}, "sites": [["Ca", "2a", 0, 0, 0], ["Hg", "2b", "1/3", "2/3", 0.1854], ["Sn", "2b", "1/3", "2/3", 0.7873]], "relaxed_in": "r²SCAN", "starting_structure": "a calculated one from the Materials Project"}, "ground_state": {"method": "r²SCAN", "program": "dft", "energy_above_hull_meV_per_atom": 0, "magnetic_order": "none"}, "notes_on_the_results": {"notes": ["The undoped crystal's own electrons and holes change the coefficient by 10 μV/K or more up to 10²⁰ per cm³ at 300 K, up to 10²⁰ at 600 K and up to 10²⁰ at 900 K, and the second set's often at heavier doping and lower temperature too. Those values, of which some even have their sign reversed, hang on the overlap, and on giving electrons and holes the same relaxation time. r²SCAN can close a real gap. HSE06 gives these bands no gap.", "The bands have an overlap of 0.28 eV, against an overlap of 0.62 eV without spin–orbit coupling. A narrow gap or an overlap can change much with the method, and these results with it.", "Within 0.3 eV of their top, the valence bands have maxima at a point near k = (0.07, 0.02, 0) (4 valleys, in one spin–orbit branch), at a point near k = (0.08, 0, 0) (6 valleys, in one spin–orbit branch) and at a point near k = (0.08, 0, 0) (6 valleys, in one spin–orbit branch, 0.04 eV lower). Here k is in the reciprocal axes of the conventional cell. Valleys with a barrier of under 15 meV between them count as one. Where the coupling parts the spins, a valley that is named for a point may lie beside it.", "If the real crystal has a gap, even HSE06 may leave it too narrow or closed, since the structure was relaxed without one, which can move the bonds that set it.", "The undoped values hang on the overlap, and the coefficient above all on the assumption that electrons and holes have the same relaxation time. At 300, 600 and 900 K the two sets disagree even in its sign, so the bands alone don't settle it.", "The highest power factor is sought among the dopings of 10¹⁷ to 10²¹ per cm³ that give the coefficient the carriers' own sign, and leave the Fermi level within 0.5 eV of the overlap. At 300, 600 and 900 K it is still rising at one of those limits. At 300, 600 and 900 K its coefficient is under 100 μV/K in size, so the carriers' own conduction of heat would leave a poor thermoelectric."]}, "run_times": {"this_property": ["r²SCAN+SOC single point with band energies, 4 runs (6 atoms, 486 k-points): from 15 s (bands at 30 k-points) to 76 s (bands at 242 k-points) on 16 vCPUs, summing to 3.2 min.", "BoltzTraP2, band interpolation and Boltzmann transport (6 atoms, 18 bands, 597 irreducible k-points): 33 s on 4 vCPUs (AMD EPYC).", "BoltzTraP2, band interpolation and search for valleys (6 atoms, 18 bands, 597 irreducible k-points): 26 s on 4 vCPUs (AMD EPYC).", "Together these used 55 vCPU-minutes."]}}